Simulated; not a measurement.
{"formula": "La2BC2", "space_group": "C2/m", "property": "Bader charges", "method": {"name": "r²SCAN, with Bader's analysis of the density", "program": "our DFT code", "known_error": "In our tests on over 100 crystals, our DFT code's and VASP's mean charges of an element differed by 0.01 e in the median, and by about 0.3 e at most, in perchlorates, where our DFT code's match a calculation with all the electrons."}, "notes": ["A Bader charge is not an oxidation state: in a salt it's usually smaller, and in an alloy it also counts how the atoms share the space.", "Our own script averages the atoms' charges, and gives any maximum of the density on a bond between two like atoms of a non-metal or metalloid to those atoms.", "Electrons between the atoms, as in an electride, count as an atom's unless the density has a maximum there."], "values": {"mean_charges_e": {"La": 1.57, "B": 1.5, "C": -2.32}, "mean_basin_volumes_Å3": {"La": 21.4, "B": 5.9, "C": 19.0}}, "structure": {"cell": {"a": 5.612, "b": 5.564, "c": 5.936, "beta": 110.67}, "sites": [["La", "4i", 0.3318, 0, 0.7146], ["B", "2a", 0, 0, 0], ["C", "4i", 0.1475, 0, 0.2612]], "relaxed_in": "r²SCAN", "starting_structure": "a calculated one from the Open Quantum Materials Database"}, "ground_state": {"method": "r²SCAN", "program": "our DFT code", "energy_above_hull_meV_per_atom": 0, "magnetic_order": "none"}, "run_times": {"this_property": ["Our DFT code, r²SCAN single point with Bader charges (5 atoms, 1,080 k-points): 13 s on 4 vCPUs (AMD EPYC)."]}}